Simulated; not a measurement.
{"material": "amorphous SiO₂/largely crystalline HfO₂ with an oxide layer of 75% Ba and 25% Nb", "family": "dipole layers between amorphous silica and largely crystalline hafnia", "design": {"dopant": "Nb", "codopant": "Ba", "share": 75}, "added_cations_1e14_per_cm2": {"Ba": 5.44, "Nb": 1.81}, "method": "Learned potentials made this structure. NEP89 quenched the two films, and PET-MAD relaxed them, and then, with every mass set to 25 u, melted the middle of the stack at 5000 K, held it at 3200 K for 4.5 ps, cooled it to 1400 K in 9 ps and then to 100 K, and relaxed it. r²SCAN at 500 eV (PAW, Γ point, dipole correction) then relaxed it for up to 12 steps, towards 0.12 eV/Å. Atoms tagged 0 stayed where the potentials put them, and those tagged 2 moved as one body. The undoped stacks' and crystalline oxides' values were calculated beforehand in the DFT code, with the same PAW files. A threshold shift is the vacuum step of a blank, which is the same stack with a layer of HfO₂, less this stack's.", "check_against_measurements": "This method missed its check: for six elements, differences between mean shifts were 0.32 V off, where 0.25 was allowed and predicting no change gives 0.44. That supports a large change's direction, and not its size. The other quantities are unchecked. No measured shift was compared for Ba. No measured shift was compared for Nb.", "limits": "There is no silicon channel, gate metal or fixed charge, and the layer was put at the interface by hand. The potentials have no explicit long-range electrostatics. PET-MAD's energies favour large dipoles more than r²SCAN's do, so it probably exaggerates differences between layers. The slab's free faces can set its gap. The melt's height is fixed by an assumed volume for each oxide, which the added thickness mostly repeats.", "note": "This is one small glass. Its step scatters from glass to glass by 0.6 to 1.2 V, depending on the layer, so only the mean of many is a prediction. A state's shares are as the DFT code divides it among the atoms, and another division would give other shares.", "zero_of_the_shifts": "The blank only adds HfO₂ to HfO₂, which should shift nothing, yet its vacuum step lies 0.26 ± 0.05 V from that of the stack with no layer, for an unknown cause. So the zero of these shifts is unsure by about that much, and those from the blank were mostly more negative than the measured ones.", "threshold_shift_of_all_cells_V": {"mean": -1.18, "standard_error": 0.075, "cells": 127, "mean_from_the_stack_with_no_layer": -0.92}, "r2SCAN": {"vacuum_step_hafnia_less_silica_eV": 0.198, "slab_gap_eV": 3.88, "highest_filled_state_shares": {"O": 0.95, "Si": 0.0, "Hf": 0.04, "Ba": 0.0, "Nb": 0.0}, "lowest_empty_state_shares": {"O": 0.69, "Si": 0.26, "Hf": 0.0, "Ba": 0.05, "Nb": 0.0}, "threshold_shift_V": -1.475, "largest_force_left_eV_per_angstrom": 0.115, "dopants": {"Ba": {"effective_coordination_number": 5.38, "oxygen_bond_angstrom": 2.714, "share_of_its_oxygens_on_Si": 0.44, "share_of_its_oxygens_on_Hf": 0.44}, "Nb": {"effective_coordination_number": 4.18, "oxygen_bond_angstrom": 1.92, "share_of_its_oxygens_on_Si": 0.0, "share_of_its_oxygens_on_Hf": 0.73}}, "Si_O_Si_bridges": 45, "oxygens_on_one_Si": 6, "O_O_bonds": 0}, "structure_from_the_learned_potentials": {"cell_angstrom": [10.5, 10.5, 30.0], "elements": "O O O O O O Si O Si Si Si O O O O O Si Si Si O O O O O O Si Si Si O O O Si O O O O Si O O O O Si O O O O Si Si O O Si Si O O Si O O O O O Si Si Si Si O O O Si O O O Si O O Hf O O Hf Hf Hf O O O Hf O O O O Hf O O O Hf O O Hf O O O O Hf O Hf O O Hf O O O O O O Hf Hf Hf O Hf Hf O O O Hf Hf O Hf O O O Hf O Hf O O O O O O O O Hf Hf O O Hf Ba O O O O Ba O Nb Nb Ba O O O O Ba Ba Ba O O", "tags": "0100011001001011101011011001110111101000011011110111000011000001101010102222111211211221221221212221112212222111221111111222111212112121212222111111111111111111111", "positions_angstrom": [[2.609, 7.785, 8.37], [6.392, 5.418, 11.773], [5.663, 5.964, 8.587], [4.306, 8.141, 6.422], [8.296, 1.01, 6.258], [8.52, 1.141, 14.902], [7.754, 10.245, 14.705], [8.242, 5.737, 7.582], [5.286, 4.387, 8.521], [9.28, 3.892, 11.477], [10.488, 8.053, 6.536], [6.395, 3.799, 7.511], [2.662, 2.447, 11.993], [2.153, 3.563, 5.802], [5.65, 3.79, 9.951], [1.539, 9.986, 8.875], [1.75, 3.817, 11.911], [8.825, 5.439, 6.095], [1.309, 8.402, 9.046], [3.838, 4.085, 7.859], [4.369, 1.393, 10.056], [1.378, 8.032, 10.616], [0.274, 1.742, 6.092], [9.04, 5.474, 11.659], [5.107, 8.463, 12.12], [6.728, 1.001, 6.589], [0.624, 3.317, 6.336], [9.087, 7.708, 13.621], [7.641, 6.894, 9.927], [5.208, 2.938, 12.203], [6.477, 1.127, 8.216], [5.516, 0.408, 9.365], [7.806, 7.534, 12.586], [1.635, 9.874, 12.685], [4.46, 0.497, 12.521], [6.797, 8.0, 7.606], [0.618, 3.354, 9.428], [1.538, 8.068, 6.018], [9.853, 0.628, 8.286], [2.889, 5.972, 6.346], [6.051, 10.086, 6.165], [0.68, 9.052, 11.771], [1.029, 1.842, 9.813], [4.785, 4.361, 5.442], [8.945, 9.15, 14.369], [9.597, 3.585, 9.924], [4.129, 1.818, 11.651], [0.373, 0.414, 9.504], [9.567, 6.902, 5.798], [1.647, 4.254, 10.309], [5.709, 9.919, 12.174], [7.708, 6.391, 11.475], [9.976, 4.324, 5.766], [4.895, 9.647, 8.486], [7.15, 6.618, 8.399], [6.222, 2.207, 5.605], [0.134, 3.451, 12.327], [10.287, 10.086, 10.78], [7.487, 4.775, 5.333], [0.604, 3.731, 7.89], [3.409, 4.463, 6.325], [5.507, 8.925, 7.168], [6.265, 3.812, 5.891], [6.309, 3.807, 11.445], [10.353, 7.931, 12.607], [0.049, 7.833, 8.187], [4.981, 2.966, 15.285], [2.859, 7.511, 6.786], [7.806, 3.207, 11.711], [9.984, 9.557, 6.187], [6.317, 10.38, 10.684], [9.77, 0.587, 6.679], [8.829, 3.661, 22.653], [1.836, 8.912, 22.66], [7.08, 10.325, 23.139], [3.58, 1.266, 24.667], [0.048, 2.356, 20.76], [3.386, 0.574, 19.0], [1.834, 3.341, 20.587], [5.331, 2.413, 24.241], [10.296, 7.491, 17.757], [3.774, 2.013, 17.478], [3.585, 8.957, 24.619], [10.449, 0.792, 19.349], [2.099, 7.267, 18.813], [1.833, 6.19, 22.851], [7.082, 6.516, 24.663], [0.058, 7.599, 20.571], [7.081, 5.075, 23.137], [1.832, 3.662, 22.656], [5.101, 7.455, 18.65], [5.334, 3.659, 22.654], [3.581, 10.325, 23.142], [7.256, 7.683, 20.087], [8.831, 8.91, 22.657], [3.827, 6.06, 19.131], [0.083, 6.516, 24.665], [5.33, 0.938, 22.853], [7.082, 1.267, 24.663], [8.729, 10.032, 18.981], [0.226, 6.109, 19.208], [1.623, 1.972, 18.849], [8.83, 2.413, 24.238], [3.583, 3.708, 24.613], [3.58, 9.971, 20.899], [1.834, 7.661, 24.243], [1.832, 0.94, 22.852], [0.081, 1.268, 24.665], [3.583, 6.514, 24.663], [8.938, 2.117, 18.833], [5.196, 4.506, 18.918], [1.746, 4.623, 18.938], [0.082, 10.326, 23.141], [3.582, 5.075, 23.137], [8.784, 8.797, 20.605], [6.709, 4.871, 16.482], [5.372, 3.526, 20.608], [2.27, 3.338, 17.371], [7.111, 4.707, 21.054], [3.582, 4.846, 17.022], [6.965, 2.269, 20.455], [5.332, 7.662, 24.239], [1.832, 2.412, 24.241], [0.081, 8.958, 24.616], [5.458, 8.666, 20.338], [3.553, 4.806, 20.963], [6.477, 2.189, 17.597], [8.831, 0.937, 22.85], [2.05, 8.47, 20.655], [5.33, 8.91, 22.654], [7.152, 0.899, 19.055], [7.075, 10.08, 21.002], [5.332, 6.187, 22.848], [9.156, 4.916, 18.839], [7.079, 8.958, 24.613], [0.132, 4.867, 21.001], [7.082, 3.709, 24.615], [1.619, 9.9, 19.323], [0.079, 3.709, 24.612], [0.081, 5.077, 23.138], [8.832, 7.662, 24.242], [8.832, 6.189, 22.851], [10.372, 10.201, 21.067], [8.823, 3.638, 20.415], [7.527, 7.341, 17.195], [2.343, 5.052, 12.696], [1.495, 8.454, 15.617], [3.769, 7.414, 20.776], [6.753, 10.271, 13.374], [0.54, 0.589, 14.606], [6.895, 9.699, 15.955], [5.372, 3.685, 16.872], [1.288, 8.893, 17.348], [3.787, 6.766, 11.148], [9.296, 6.521, 14.648], [3.069, 9.817, 17.361], [3.678, 2.262, 20.367], [0.964, 3.348, 15.963], [8.765, 3.253, 16.421], [4.683, 0.372, 15.54], [1.266, 5.94, 14.848], [0.271, 10.455, 17.238], [5.367, 10.332, 18.995]]}, "structure_after_r2SCAN": {"cell_angstrom": [10.5, 10.5, 30.0], "elements": "O O O O O O Si O Si Si Si O O O O O Si Si Si O O O O O O Si Si Si O O O Si O O O O Si O O O O Si O O O O Si Si O O Si Si O O Si O O O O O Si Si Si Si O O O Si O O O Si O O Hf O O Hf Hf Hf O O O Hf O O O O Hf O O O Hf O O Hf O O O O Hf O Hf O O Hf O O O O O O Hf Hf Hf O Hf Hf O O O Hf Hf O Hf O O O Hf O Hf O O O O O O O O Hf Hf O O Hf Ba O O O O Ba O Nb Nb Ba O O O O Ba Ba Ba O O", "tags": "0100011001001011101011011001110111101000011011110111000011000001101010102222111211211221221221212221112212222111221111111222111212112121212222111111111111111111111", "positions_angstrom": [[2.609, 7.785, 8.37], [6.344, 5.415, 11.761], [5.663, 5.964, 8.587], [4.306, 8.141, 6.422], [8.296, 1.01, 6.258], [8.266, 1.354, 14.706], [7.548, 10.424, 14.632], [8.242, 5.737, 7.582], [5.286, 4.387, 8.521], [9.221, 3.919, 11.46], [10.488, 8.053, 6.536], [6.395, 3.799, 7.511], [2.604, 2.515, 11.935], [2.153, 3.563, 5.802], [5.649, 3.784, 9.937], [1.53, 9.989, 8.919], [1.684, 3.872, 11.895], [8.825, 5.439, 6.095], [1.304, 8.4, 9.066], [3.838, 4.085, 7.859], [4.308, 1.437, 9.973], [1.309, 8.021, 10.634], [0.274, 1.742, 6.092], [8.98, 5.492, 11.7], [4.999, 8.461, 12.036], [6.728, 1.001, 6.589], [0.624, 3.317, 6.336], [8.918, 7.856, 13.611], [7.641, 6.878, 9.918], [5.161, 2.906, 12.158], [6.477, 1.127, 8.216], [5.475, 0.434, 9.345], [7.695, 7.613, 12.513], [1.526, 9.974, 12.612], [4.276, 0.479, 12.401], [6.797, 8.0, 7.606], [0.556, 3.371, 9.432], [1.538, 8.068, 6.018], [9.853, 0.628, 8.286], [2.889, 5.972, 6.346], [6.051, 10.086, 6.165], [0.586, 9.075, 11.767], [0.936, 1.858, 9.846], [4.785, 4.361, 5.442], [8.739, 9.33, 14.26], [9.532, 3.651, 9.896], [4.041, 1.838, 11.581], [0.337, 0.408, 9.526], [9.567, 6.902, 5.798], [1.581, 4.293, 10.288], [5.556, 9.934, 12.118], [7.652, 6.408, 11.479], [9.976, 4.324, 5.766], [4.895, 9.647, 8.486], [7.15, 6.618, 8.399], [6.222, 2.207, 5.605], [0.077, 3.461, 12.288], [10.177, 10.053, 10.733], [7.487, 4.775, 5.333], [0.604, 3.731, 7.89], [3.409, 4.463, 6.325], [5.507, 8.925, 7.168], [6.265, 3.812, 5.891], [6.269, 3.799, 11.445], [10.235, 7.994, 12.626], [0.049, 7.833, 8.187], [4.408, 3.252, 14.964], [2.859, 7.511, 6.786], [7.766, 3.211, 11.714], [9.984, 9.557, 6.187], [6.238, 10.416, 10.671], [9.77, 0.587, 6.679], [8.321, 4.074, 22.337], [1.328, 9.325, 22.344], [6.572, 10.739, 22.822], [3.072, 1.679, 24.351], [-0.456, 2.763, 20.435], [2.878, 0.93, 18.729], [1.332, 3.719, 20.286], [4.823, 2.826, 23.925], [9.783, 7.91, 17.543], [3.343, 2.383, 17.238], [3.077, 9.37, 24.302], [9.944, 1.178, 19.041], [1.608, 7.604, 18.524], [1.325, 6.603, 22.534], [6.574, 6.93, 24.346], [-0.425, 7.988, 20.29], [6.573, 5.489, 22.82], [1.324, 4.075, 22.339], [4.618, 7.829, 18.336], [4.826, 4.072, 22.338], [3.073, 10.738, 22.825], [6.764, 8.066, 19.821], [8.323, 9.323, 22.34], [3.347, 6.441, 18.83], [-0.425, 6.93, 24.348], [4.822, 1.352, 22.536], [6.574, 1.68, 24.346], [8.252, 10.418, 18.677], [-0.257, 6.477, 18.934], [1.15, 2.312, 18.566], [8.322, 2.827, 23.922], [3.075, 4.121, 24.296], [3.087, 10.352, 20.586], [1.326, 8.074, 23.926], [1.324, 1.353, 22.536], [-0.427, 1.681, 24.349], [3.075, 6.928, 24.347], [8.437, 2.513, 18.524], [4.688, 4.857, 18.559], [1.228, 4.97, 18.61], [-0.426, 10.74, 22.824], [3.074, 5.489, 22.82], [8.303, 9.192, 20.304], [6.217, 5.143, 16.1], [4.859, 3.92, 20.294], [1.81, 3.654, 17.097], [6.603, 5.101, 20.719], [3.061, 5.187, 16.66], [6.423, 2.665, 20.07], [4.824, 8.075, 23.922], [1.324, 2.826, 23.924], [-0.427, 9.371, 24.3], [4.978, 9.059, 20.032], [3.057, 5.217, 20.632], [6.022, 2.467, 17.168], [8.324, 1.35, 22.534], [1.564, 8.826, 20.374], [4.822, 9.324, 22.337], [6.673, 1.257, 18.715], [6.58, 10.482, 20.673], [4.824, 6.601, 22.532], [8.649, 5.32, 18.514], [6.571, 9.372, 24.296], [-0.379, 5.27, 20.684], [6.574, 4.123, 24.298], [1.104, 10.246, 19.051], [-0.429, 4.122, 24.295], [-0.427, 5.49, 22.821], [8.324, 8.075, 23.925], [8.324, 6.602, 22.534], [9.853, 10.615, 20.758], [8.3, 4.032, 20.091], [7.052, 7.501, 17.08], [2.257, 5.123, 12.659], [1.068, 8.739, 15.41], [3.301, 7.804, 20.466], [6.539, 10.342, 13.32], [0.29, 0.914, 14.39], [6.683, 9.944, 15.898], [4.871, 3.979, 16.526], [0.777, 9.241, 17.107], [3.73, 6.709, 11.128], [9.065, 6.663, 14.634], [2.58, 10.201, 17.094], [3.17, 2.66, 20.087], [0.562, 3.595, 15.652], [8.343, 3.614, 16.083], [4.416, 0.616, 15.473], [1.115, 6.211, 14.726], [-0.193, 10.829, 16.952], [4.879, 10.708, 18.663]]}, "run_times": ["melt and quench of 2 cells with the learned potential PET-MAD, 64 runs (163 atoms): 2,901 to 10,385 s each on 4 vCPUs (AMD EPYC, Intel Xeon).", "r²SCAN relaxation, 127 runs (163 atoms): 127 to 1,508 s each on 16 vCPUs (AMD EPYC, Intel Xeon).", "HSE06 single point, 4 runs (163 atoms): 476 to 915 s each on 16 vCPUs (AMD EPYC, Intel Xeon)."]}